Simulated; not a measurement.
{"formula": "C12H8F2N2", "space_group": "P2_1/c", "property": "effective masses", "method": {"name": "r²SCAN+rVV10 without spin–orbit coupling or phonons, as the bare bands' conductivity masses, averaged over each edge's carriers at 300 K", "program": "The DFT code and BoltzTraP2 26.3.1"}, "notes": ["A carrier's mass is the harmonic mean over directions.", "The distance to the next band is the least at one k-point, among the states within 0.1 eV of the edge.", "Values are capped at 50 mₑ. A heavier mass is only rough, and the interpolation's noise can make it far too light.", "Coordinates of k are in the reciprocal axes of the conventional cell."], "caution": "Some of these results are doubtful; see the notes after them.", "structure": {"cell": {"a": 9.754, "b": 3.652, "c": 12.963, "beta": 95.8}, "sites": [["C", "4e", 0.1159, 0.1176, 0.337], ["C", "4e", 0.1506, 0.5233, 0.9369], ["C", "4e", 0.2115, 0.1244, 0.2653], ["C", "4e", 0.2852, 0.6498, 0.9615], ["C", "4e", 0.3446, 0.5072, 0.7924], ["C", "4e", 0.3825, 0.6435, 0.8912], ["H", "4e", 0.0123, 0.2202, 0.3183], ["H", "4e", 0.1834, 0.2342, 0.1882], ["H", "4e", 0.4193, 0.5053, 0.736], ["H", "4e", 0.4849, 0.749, 0.914], ["N", "4e", 0.0614, 0.5441, 0.0147], ["F", "4e", 0.3212, 0.7124, 0.5567]], "relaxed_in": "r²SCAN+rVV10", "starting_structure": "a measured one from the Crystallography Open Database"}, "values": {"electron_mass_mₑ": 6.9, "electron_masses_by_direction_mₑ": {"along b": 2.3, "at 19° from a": "over 50", "at 19° from the normal to the ab plane": "over 50"}, "electron_density_of_states_mass_mₑ": 11, "effective_density_of_conduction_states_at_300_K_per_cm3": 9.7e+20, "conduction_bottom_at": "zone-boundary point k = (0, 0.5, 0)", "distance_to_the_next_conduction_band_eV": 0.0, "hole_mass_mₑ": 3.7, "hole_masses_by_direction_mₑ": {"along b": 1.6, "at 5° from [10−1]": 6.4, "at 11° from [101]": 26}, "hole_density_of_states_mass_mₑ": 6.9, "effective_density_of_valence_states_at_300_K_per_cm3": 4.5e+20, "valence_top_at": "Γ", "distance_to_the_next_valence_band_eV": 0.0}, "ground_state": {"method": "r²SCAN+rVV10", "program": "dft", "energy_above_hull_meV_per_atom": 386, "magnetic_order": "none"}, "notes_on_the_results": {"notes": ["Electrons, whose edge lies at the zone-boundary point k = (0, 0.5, 0): 2.34 mₑ along b, 130 at 19° from a and 870 at 19° from the normal to the ab plane, with a harmonic mean of 6.87. Their density-of-states mass, with all bands and valleys, is 11.5 mₑ. Two bands meet at the edge, to within 5 meV.", "HSE06 puts the conduction bottom at zone-boundary point k = (0, 0.5, 0.5), so the electrons' masses may differ from these.", "The remaining notes are on the crystal's structure and ground state.", "In our tests on crystals of molecules, so narrow a gap in r²SCAN+rVV10 was typically 25 to 40% narrower than HSE06's, which may itself be too narrow."], "on_the_method": {"known_error": "We have no test on crystals of molecules or on bands as narrow as its electrons' and holes', whose masses depend strongly on the functional, and whose real carriers often hop as small polarons."}}, "run_times": {"this_property": ["r²SCAN+rVV10 single point with band energies, 6 runs (48 atoms, 20 k-points): from 7 s (bands at 2 k-points) to 25 s (bands at 255 k-points) on 16 vCPUs (AMD EPYC), summing to 1.9 min.", "BoltzTraP2, band interpolation and Boltzmann transport (48 atoms, 6 bands, 512 irreducible k-points): 5 s on 4 vCPUs (AMD EPYC).", "Together these used 30 vCPU-minutes."]}}